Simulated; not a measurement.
{"formula": "Tl2AcNpSe4", "space_group": "P2/m", "property": "Mössbauer parameters", "of": {"nucleus": "237Np"}, "method": {"name": "r²SCAN+rVV10", "program": "dft", "known_error": "In our tests its isomer shifts missed 6 measured ones by 6 mm/s on average, of a range of 92."}, "notes": ["The parameters are for atoms at rest. They are calculated with harder PAW data than usual. Velocities are for the γ ray of 59.54 keV. The coupling is eQVzz, for the ground level's tabulated quadrupole moment Q of +3886 mb (Stone, IAEA, INDC(NDS)-0833, 2021).", "The isomer shift is against NpAl₂, from the density at the nucleus by a straight line that is fitted to the measured shifts of 6 sites. So few sites, of which only one is in a metal, make the known error itself unsure. The one of Np(VI) was missed by 16 mm/s when it was left out of the fit. We haven't compared this nucleus's calculated couplings with measured ones.", "Spin–orbit coupling is left out, which can move the gradients at and beside Tl and Np. In our tests it moved some heavy elements' by next to nothing, and Bi's in Bi₂Se₃ by over half.", "The gradients are those of the magnetic state, whose order, uneven filling of the orbitals or slight distortion can give a site a gradient or an asymmetry that the structure's symmetry forbids.", "The remaining notes are on the crystal's structure and ground state.", "A partly filled 5f shell has several states in r²SCAN, and a calculation can end in one that is up to 0.1 eV per atom above the lowest, with another gap and another ranking of the magnetic orders.", "The ground state's moments on neptunium are the spins alone, without the orbital moments that spin–orbit coupling brings. The real moments on neptunium, and their order, may be quite different, or they may vanish.", "r²SCAN puts the filled 5f levels of neptunium too high and the empty ones too low, so the real gap may be much wider than r²SCAN's.", "With spin–orbit coupling a gap in r²SCAN+rVV10 is usually too narrow, so it needn't be nearer the real one than the gap without.", "r²SCAN+rVV10 can choose the wrong magnetic order, or give one to a crystal that really has none."], "structure": {"cell": {"a": 7.641, "b": 4.406, "c": 8.014, "beta": 108.48}, "sites": [["Tl", "1a", 0, 0, 0], ["Tl", "1e", 0.5, 0.5, 0], ["Ac", "1f", 0, 0.5, 0.5], ["Np", "1g", 0.5, 0, 0.5], ["Se", "2m", 0.2522, 0, 0.7186], ["Se", "2n", 0.2744, 0.5, 0.2877]], "relaxed_in": "r²SCAN+rVV10", "starting_structure": "a calculated one from the Alexandria database"}, "values": {"sites": {"Np": {"isomer_shift_mm_per_s": 25, "quadrupole_coupling_mm_per_s": null}}}, "ground_state": {"method": "r²SCAN+rVV10", "program": "dft", "energy_above_hull_meV_per_atom": 25, "magnetic_order": "antiferromagnetic"}, "notes_on_the_results": {"notes": ["At Np the calculation gives a quadrupole coupling eQVzz of +14.91 mm/s, from Vzz = +7.62 at 68° to its shortest bond (to Se) and η = 0.11, with Vzz in 10²¹ V/m².", "No quadrupole coupling is given as a value, since the f shell may be partly filled, and this calculation can't be relied on for which of its orbitals are filled.", "No hyperfine field is given, since at Np it usually comes mostly from the 5f electrons' orbital moment, which needs spin–orbit coupling."]}, "run_times": {"this_property": ["r²SCAN+rVV10 single point with electric field gradients (16 atoms, 72 k-points, spin-polarised, 800 eV cutoff): 7.0 min on 16 vCPUs (Intel Xeon)."]}}